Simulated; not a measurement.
{"formula": "Cs4Ge(P2Se6)2", "space_group": "Pca2_1", "property": "relaxed structure and ground state", "method": {"name": "rev-vdW-DF2", "program": "VASP 6.6.1", "in_general": "The crystal is relaxed with density functional theory in VASP, a plane-wave PAW code, using rev-vdW-DF2, a nonlocal van der Waals functional, with spin. DFT starts from a learned potential's guess (PET-MAD or PET-OMat) where that lies near the starting structure, and from the starting structure too where the guess goes far. A few collinear magnetic orders are tried wherever a moment survives, and the relaxation keeps the starting symmetry unless such an order lowers it. All this is at 0 K, for perfectly ordered crystals, without zero-point energy, spin–orbit coupling or a Hubbard U. VASP gives the energies, forces and stresses, and our own optimiser moves the atoms and the cell, with the stress corrected for the finite cutoff."}, "values": {"volume_Å3_per_atom": 31.57, "density_g_per_cm3": 4.2, "formation_energy_eV_per_atom": -0.562, "band_gap_eV": 1.07, "least_direct_gap_eV": 1.07, "magnetic_order": "none"}, "structure": {"cell": {"a": 14.3, "b": 7.527, "c": 24.639}, "sites": [["Cs", "4a", 0.0362, 0.2358, 0], ["Cs", "4a", 0.1217, 0.2745, 0.3925], ["Cs", "4a", 0.1716, 0.6831, 0.127], ["Cs", "4a", 0.1827, 0.7135, 0.7659], ["Ge", "4a", 0.0784, 0.1619, 0.6915], ["P", "4a", 0.0445, 0.7297, 0.3046], ["P", "4a", 0.1035, 0.2218, 0.838], ["P", "4a", 0.1072, 0.3382, 0.5563], ["P", "4a", 0.2074, 0.1092, 0.5757], ["Se", "4a", 0.0183, 0.7541, 0.0158], ["Se", "4a", 0.0556, 0.9542, 0.2393], ["Se", "4a", 0.0568, 0.4781, 0.2611], ["Se", "4a", 0.0694, 0.442, 0.6434], ["Se", "4a", 0.1038, 0.9287, 0.6267], ["Se", "4a", 0.1072, 0.9693, 0.8794], ["Se", "4a", 0.138, 0.4582, 0.8839], ["Se", "4a", 0.1394, 0.7817, 0.3703], ["Se", "4a", 0.1817, 0.194, 0.1303], ["Se", "4a", 0.1885, 0.5445, 0.5175], ["Se", "4a", 0.1981, 0.2156, 0.7587], ["Se", "4a", 0.2427, 0.9872, 0.4995]], "relaxed_in": "rev-vdW-DF2", "starting_structure": "a measured one from the Crystallography Open Database", "before_relaxation": {"space_group": "Pca2_1", "cell": {"a": 14.327, "b": 7.62, "c": 24.63}, "sites": [["Cs", "4a", 0.0363, 0.2344, 0], ["Cs", "4a", 0.1244, 0.2697, 0.3919], ["Cs", "4a", 0.1746, 0.6824, 0.1248], ["Cs", "4a", 0.1786, 0.7171, 0.7658], ["Ge", "4a", 0.0769, 0.171, 0.6918], ["P", "4a", 0.0463, 0.7279, 0.3031], ["P", "4a", 0.0986, 0.227, 0.8364], ["P", "4a", 0.107, 0.3333, 0.557], ["P", "4a", 0.2048, 0.1121, 0.5775], ["Se", "4a", 0.016, 0.7567, 0.0166], ["Se", "4a", 0.0549, 0.942, 0.2383], ["Se", "4a", 0.0585, 0.4813, 0.2611], ["Se", "4a", 0.0685, 0.4373, 0.6419], ["Se", "4a", 0.1035, 0.9426, 0.6289], ["Se", "4a", 0.1048, 0.9812, 0.8769], ["Se", "4a", 0.1333, 0.4567, 0.8819], ["Se", "4a", 0.1405, 0.7816, 0.3674], ["Se", "4a", 0.1859, 0.1972, 0.1306], ["Se", "4a", 0.1874, 0.5293, 0.5173], ["Se", "4a", 0.1914, 0.2223, 0.7592], ["Se", "4a", 0.2369, 0.982, 0.5041]]}}, "measured": ["The calculation began from the structure of COD 4119043 (Morris et al., Journal of the American Chemical Society, 2012, doi:10.1021/ja309386e)."], "notes_on_the_results": {"notes": ["Relaxed Cs₄Ge(P₂Se₆)₂: space group Pca2_1, 84 atoms in the primitive cell, 31.57 Å³ per atom, 4.20 g/cm³", "Neighbours: Cs1 and Cs2 have 10 Se at 3.62 to 4.33 Å [2 more Se at 4.52 to 4.59 Å]. Cs3 has 10 Se at 3.52 to 4.14 Å, 1 Cs at 4.01 Å and 1 Ge at 4.08 Å [1 more Se at 4.90 Å]. Cs4 has 11 Se at 3.54 to 4.28 Å, 1 Cs at 4.01 Å and 1 Ge at 4.12 Å. Ge has 4 Se (1 at 2.40, 1 at 2.41 and 2 at 2.42 Å) [GeSe₄ tetrahedron, angles 100 to 121°]. P1, P2, P3 and P4 have 3 Se at 2.15 to 2.38 Å and 1 P at 2.29 to 2.30 Å. Se1, Se3, Se8 and Se12 have 1 P at 2.15 to 2.18 Å and 4 Cs at 3.55 to 4.33 Å. Se2, Se4, Se5 and Se11 have 1 P at 2.34 to 2.38 Å, 1 Ge at 2.40 to 2.42 Å (P–Se–Ge 91 to 99°) and 3 Cs at 3.60 to 4.28 Å. Se6, Se9 and Se10 have 1 P at 2.16 to 2.18 Å and 3 Cs at 3.52 to 3.85 Å. Se7 has 1 P at 2.16 Å and 4 Cs (3 at 3.54 to 3.71 and 1 at 4.23 Å). The shortest Cs–P distance is 3.86 Å.", "Formation energy: −0.562 eV per atom, from bcc Cs (space group Im-3m), Ge (space group Fd-3m), black P (space group Cmce; measured enthalpies usually start from red P or else from white P, which lies higher) and trigonal Se (space group P3_121).", "Magnetism: no moments survive from a start with parallel spins.", "Band gap (rev-vdW-DF2): 1.07 eV, direct, at Γ."]}, "run_times": {"this_calculation": ["The learned potential PET-MAD, first guess at the structure, which DFT may not use (84 atoms): 18 s on 4 vCPUs (Intel Xeon).", "VASP, rev-vdW-DF2 single point, 2 runs (84 atoms): 18 min (8 k-points) and 24 min (4 k-points, spin-polarised, light settings) on 32 vCPUs.", "The learned potential PET-OMat, finite-difference Hessian to precondition DFT's relaxation (84 atoms): 24 s on 4 vCPUs (Intel Xeon).", "VASP, rev-vdW-DF2 relaxation (84 atoms, 4 k-points, 6 steps): 88 min on 32 vCPUs (Intel Xeon).", "VASP, rev-vdW-DF2 single point with band energies (84 atoms, 6 k-points, bands at 63 k-points): 2.5 h on 32 vCPUs (Intel Xeon).", "Together these used 150 vCPU-hours."]}}